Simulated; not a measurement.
{"formula": "TlPu3Br8", "space_group": "R-3m", "property": "relaxed structure and formation energy", "method": {"name": "r²SCAN+rVV10", "program": "dft", "known_error": "On compounds of Pa to Cm in our tests, with or without rVV10, it missed over 50 measured formation enthalpies by 0.07 to 0.08 eV per atom and 147 volumes by 2.2% on average."}, "notes": ["A learned potential took the relaxation's first steps, and DFT finished it. No distortion of lower symmetry was looked for, except any that an order of spins or orbitals brings, so the crystal may be unstable against one.", "The values with spin–orbit coupling rest on a further run, with no atom moved and the spins started along c. All the others leave it out. With Pa to Cm we haven't tested the coupling's effect on the formation energy against measurement, and it can differ much between functionals and between programs.", "The hull is built from a list of measured and predicted phases of these elements, in the same method. Most of those were relaxed by a learned potential and then loosely by DFT, which in a few left the potential's cell as it was.", "In our tests the cohesive energies of Th to Cm missed by up to 1 eV per atom.", "Without spin–orbit coupling, which lowers free atoms of Tl, Pb, Bi and Po, the cohesive energy is too high.", "The density takes Pu's mass number as 244.", "A label such as Br1 counts that element's sites, in the structure's order.", "Our list of phases has no other structure of this formula, so none was compared.", "A partly filled 5f shell has several states in r²SCAN, and a calculation can end in one that is up to 0.1 eV per atom above the lowest, with another gap and another ranking of the magnetic orders. In our tests, r²SCAN's volumes for metals with moments on plutonium ran from 6% too small to 10% too large.", "The moments on plutonium are the spins alone, without the orbital moment, which opposes the spin and is usually as large or larger. The real moments on plutonium, and their order, may be quite different, and in many such metals they vanish. With five 5f electrons plutonium's real moment is about 1 μB at most, and with six it is zero, so a larger spin here doesn't mean a larger real moment.", "Plutonium has no stable isotope, so this crystal is radioactive.", "Without a U, r²SCAN+rVV10 can turn an insulating oxide or halide with moments into a metal.", "r²SCAN+rVV10 can give a metal moments that are too large, or that the real one lacks, and can choose the wrong order."], "caution": "Some of these results are doubtful; see the notes after them.", "values": {"formation_energy_eV_per_atom": -1.678, "energy_above_hull_meV_per_atom": 101, "cohesive_energy_eV_per_atom": 3.79, "band_gap_eV": 0.0, "states_at_fermi_level_per_eV_per_atom": 0.6, "unenhanced_sommerfeld_coefficient_mJ_per_K2_per_mol_of_atoms": 1.41, "density_g_per_cm3": 5.34, "volume_Å3_per_atom": 40.82, "magnetic_order": "ferromagnetic", "kind_of_order_is_decided_in_this_method": false, "net_moment_μB_per_formula_unit": 17.0, "formation_energy_with_spin_orbit_eV_per_atom": -1.604, "band_gap_with_spin_orbit_eV": 0.0, "states_at_fermi_level_with_spin_orbit_per_eV_per_atom": 0.64, "dimensions_of_bonding": 3, "is_polar": false, "nearest_neighbours_Å": {"Pu–Br": 2.95, "Tl–Br": 3.28}, "neighbours": {"Tl": "6 Br at 3.28 Å [TlBr₆ octahedron, angles 80 to 100°]", "Pu": "6 Br (4 at 2.95 and 2 at 2.99 Å) [PuBr₆ octahedron]", "Br1": "3 Pu at 2.99 Å", "Br2": "2 Pu at 2.95 Å (93° apart) and 1 Tl at 3.28 Å"}, "lowest_mixture_of_other_formulas": [{"formula": "Pu2Br5", "space_group": "P2_1/m", "share_of_atoms": 0.817, "formation_energy_eV_per_atom": -1.935, "structure_is_by_analogy": true}, {"formula": "Tl2PuBr5", "space_group": "Pnma", "share_of_atoms": 0.133, "formation_energy_eV_per_atom": -1.49, "structure_is_from": "Alexandria"}, {"formula": "Tl", "share_of_atoms": 0.05}], "energy_above_that_mixture_meV_per_atom": 101}, "structure": {"cell": {"a": 8.575, "c": 23.081}, "sites": [["Tl", "3a", 0, 0, 0], ["Pu", "9d", 0.5, 0, 0.5], ["Br", "6c", 0, 0, 0.2395], ["Br", "18h", 0.1631, 0.8369, 0.0956]], "relaxed_in": "r²SCAN+rVV10", "before_relaxation": {"source": "a calculated one from the Alexandria database", "space_group": "R-3m", "cell": {"a": 8.594, "c": 23.929}, "sites": [["Tl", "3a", 0, 0, 0], ["Pu", "9d", 0.5, 0, 0.5], ["Br", "6c", 0, 0, 0.2364], ["Br", "18h", 0.1615, 0.8385, 0.098]]}}, "notes_on_the_results": {"notes": ["The states at the Fermi level are averaged over about 0.1 eV. Its bands overlap so little that this average may be what gives it most of them, so they and the Sommerfeld coefficient are only rough.", "Through its 6 Br, Tl shares edges with 6 Pu. Through its 6 Br, Pu shares edges with 2 Tl and 4 Pu.", "The formation energy is relative to hcp Tl, distorted δ-Pu (not its usual form, antiferromagnetic in r²SCAN+rVV10, unlike the real metal) and solid Br₂.", "The magnetic order is undecided, since the lowest states are too close to rank with confidence.", "Any gap is under 0.05 eV, as the valence and conduction bands touch or nearly do. They are at most 0.01 eV apart. DFT can miss strong correlation in the 5f bands of plutonium, so the real states at the Fermi level may be quite different."]}, "run_times": {"relaxation_and_ground_state": ["The learned potential PET-OMat, first guess at the structure, which DFT may not use (12 atoms): 8 s on 4 vCPUs (AMD EPYC).", "r²SCAN+rVV10 single point, 2 runs (12 atoms, spin-polarised): 1.7 min (50 k-points, light settings) and 2.5 min (25 k-points) on 4 vCPUs (Intel Xeon).", "r²SCAN+rVV10 single point, 6 runs (spin-polarised, light settings): from 16 s (12 atoms, 4×4×4 k-mesh) to 11 min (48 atoms, 16 k-points) on 16 vCPUs, summing to 24 min.", "r²SCAN+rVV10 relaxation, 4 runs (spin-polarised): from 2.3 min (12 atoms, 6×6×6 k-mesh, 2 steps) to 6.8 min (12 atoms, 108 k-points, 11 steps) on 16 vCPUs (Intel Xeon), summing to 17 min.", "r²SCAN+rVV10 relaxation (48 atoms, 25 k-points, spin-polarised, 14 steps): 4.2 h on 32 vCPUs (Intel Xeon).", "r²SCAN+rVV10 relaxation, with its SCF unconverged (48 atoms, 25 k-points, spin-polarised): 14 min on 16 vCPUs (Intel Xeon).", "r²SCAN+rVV10 single point with band energies, 3 runs (12 atoms, 6×6×6 k-mesh, spin-polarised): from 1.8 min (bands at 7 k-points) to 2.3 min (bands at 66 k-points) on 16 vCPUs (Intel Xeon), summing to 6.1 min.", "r²SCAN+rVV10 single point with density of states (12 atoms, 50 k-points, 400-point k-mesh for the density of states, spin-polarised): 56 s on 16 vCPUs (Intel Xeon).", "r²SCAN+rVV10+SOC single point with density of states (12 atoms, 50 k-points, 400-point k-mesh for the density of states): 5.0 min on 16 vCPUs (AMD EPYC).", "Together these used 153 vCPU-hours."]}}